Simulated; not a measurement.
{"material": "amorphous Hf₁₈Ti₇Te₇₅ oxide", "family": "optical oxide films and glasses", "design": {"base": "Te", "second": "Ti", "second_percent": 7, "third": "Hf", "third_percent": 18, "fourth": null, "fourth_percent": 0}, "nominal_atomic_percent": {"Hf": 6.0, "O": 66.67, "Te": 25.0, "Ti": 2.33}, "method": "One cell of this glass, which learned potentials quenched from the melt and DFT then relaxed. One cell's values scatter about the glass's. Springs kept the hot anions from pairing. So fast a quench leaves more disorder than a real glass has, and the composition may really crystallise or unmix. VASP then calculated the cells in r²SCAN+rVV10 at one k-point, without spin. A learned potential proposes how the ions follow a strain or a field, and directions in which it slides are pinned. That can leave one cell's modulus a fifth too high. The moduli are Voigt's averages, an upper bound. Neighbours are counted within 1.32 times the cation's usual distance to its three nearest anions, and their means are over the cations. The mean bond length averages each kind of bond's median. The formation energy is from the elements' crystals and molecules, with no correction. The electrons' responses are plain r²SCAN's. The spectrum is of independent electrons on a finer mesh, with the empty bands raised by HSE06's shift. Tauc's line is fitted where α is 30,000 to 200,000 per cm, and no gap is given where it ends well below the cells' lowest transitions. The index is at 633 nm, from ε∞ in a finite field, with that spectrum's dispersion.", "check_against_measurements": {"summary": "Against measurements on dense films and bulk glasses of oxides and oxynitrides, this method's mean error, and its root-mean-square error in a change, were: density 1% low and 5% (45 cases); Young's modulus 18% low and 21% (29 cases); index 1% high and 3% (34 cases); dielectric constant κ 3% low and 37% (76 cases); Tauc gap 13% low and 23% (31 cases, and 1 with no value). Over amorphous materials of all sorts, they were 1% high and 2% for 50 bond lengths, and 1% high and 13% for 53 coordination numbers. No formation energy or thermal conductivity was compared.", "properties": {"density": {"bar": "met", "least_change_taken_as_resolved": "12%"}, "Young's modulus": {"bar": "missed, with an error in a change of 21% (23% among films), against a bar of 11% and 64% for predicting no change", "least_change_taken_as_resolved": "26%"}, "refractive index": {"bar": "missed, with an error in a change of 4.1% among films, against a bar of 3.5% and 19% for predicting no change", "least_change_taken_as_resolved": "7%"}, "dielectric constant κ": {"bar": "missed, with an error in a change of 37% (45% among films), against a bar of 15% and 90% for predicting no change", "least_change_taken_as_resolved": "57%"}, "Tauc gap": {"bar": "missed, with an error in a change of 23%, against a bar of 9% and 39% for predicting no change", "least_change_taken_as_resolved": "26%"}, "mean bond length": {"bar": "missed, with an error in a change of 2.7% among films, against a bar of 2% and 22% for predicting no change", "least_change_taken_as_resolved": "4%"}, "mean coordination number": {"bar": "missed, with an error in a change of 13% (15% among films), against a bar of 10% and 69% for predicting no change", "least_change_taken_as_resolved": "17%"}}}, "atoms_in_the_cell": {"Hf": 6, "O": 66, "Te": 25, "Ti": 2}, "density_g_per_cm3": 5.825, "youngs_modulus_gpa": 50.042, "mean_coordination": 4.667, "mean_bond_length_angstrom": 2.008, "formation_energy_ev_per_atom": -1.712, "static_dielectric_constant": 17.374, "refractive_index": 2.108, "tauc_gap_ev": 3.802, "bulk_modulus_gpa": 37.353, "shear_modulus_gpa": 19.598, "electronic_dielectric_constant": 4.218, "hse06_gap_between_levels_at_gamma_ev": 3.731, "failures": [], "structure_from_the_learned_potential": {"cubic_cell_side_angstrom": 11.476, "positions_angstrom": {"Hf": [[8.027, 9.436, 7.584], [4.614, 5.274, 9.671], [10.944, 0.633, 4.217], [4.803, 7.491, 6.891], [7.126, 2.408, 3.516], [0.102, 10.108, 9.142]], "O": [[4.573, 8.551, 1.66], [0.404, 8.899, 7.603], [7.977, 3.159, 1.708], [9.393, 10.367, 8.996], [8.293, 3.962, 4.513], [8.156, 10.86, 0.001], [10.459, 1.851, 5.865], [1.76, 4.384, 6.343], [6.469, 8.721, 6.529], [7.905, 2.542, 7.903], [0.098, 10.332, 5.262], [1.71, 4.184, 0.862], [8.122, 6.376, 3.072], [7.634, 11.31, 6.98], [7.02, 0.473, 9.514], [4.51, 11.164, 9.385], [1.401, 2.363, 10.357], [11.435, 4.745, 9.876], [5.724, 6.869, 3.616], [1.271, 6.368, 3.982], [4.132, 11.116, 4.018], [10.205, 8.268, 3.653], [10.644, 5.992, 7.395], [1.967, 8.942, 3.892], [6.786, 5.284, 10.432], [6.891, 9.229, 3.057], [9.452, 8.91, 6.358], [9.297, 1.857, 3.439], [7.109, 0.393, 2.689], [10.645, 11.32, 2.16], [5.462, 5.672, 5.863], [2.988, 3.854, 9.178], [6.062, 4.173, 3.658], [4.411, 3.998, 11.402], [1.47, 0.032, 3.342], [2.964, 7.078, 5.917], [3.924, 8.622, 8.311], [10.902, 11.285, 10.865], [5.219, 2.115, 2.695], [0.086, 0.263, 7.956], [5.676, 3.654, 8.846], [3.533, 6.069, 1.596], [2.704, 1.354, 8.021], [1.036, 7.271, 1.174], [4.411, 8.806, 5.206], [9.726, 7.506, 1.06], [3.832, 5.708, 7.755], [10.289, 2.117, 0.573], [2.644, 5.966, 10.441], [3.338, 4.781, 4.431], [6.639, 1.757, 5.392], [8.847, 4.666, 8.828], [4.91, 6.998, 10.883], [10.762, 5.061, 4.87], [0.202, 2.147, 2.726], [2.028, 10.29, 9.678], [6.69, 9.293, 9.262], [8.193, 5.974, 5.905], [9.165, 10.933, 4.296], [11.29, 8.459, 10.395], [4.875, 11.081, 6.658], [5.507, 1.012, 0.105], [1.376, 1.25, 5.518], [8.458, 7.547, 8.653], [3.088, 1.887, 1.221], [5.895, 6.726, 8.574]], "Te": [[6.039, 10.786, 10.643], [3.054, 7.356, 4.058], [7.421, 3.57, 9.64], [9.813, 3.187, 2.172], [6.253, 7.729, 2.05], [5.643, 10.268, 5.131], [3.521, 3.976, 1.57], [0.495, 1.87, 7.09], [11.305, 8.632, 0.784], [7.011, 7.408, 9.95], [6.495, 1.33, 7.235], [3.248, 10.377, 8.149], [10.142, 6.086, 9.163], [3.926, 4.448, 6.28], [9.976, 6.612, 2.864], [4.494, 0.695, 1.757], [3.224, 7.409, 0.284], [0.316, 0.95, 1.118], [9.345, 4.501, 6.094], [9.095, 0.385, 10.172], [8.458, 10.549, 2.613], [2.31, 10.704, 4.788], [11.193, 8.528, 5.832], [1.269, 4.528, 4.499], [3.169, 1.999, 9.713]], "Ti": [[1.566, 4.352, 10.505], [6.873, 5.501, 4.45]]}}, "structure_relaxed_by_dft": {"cubic_cell_side_angstrom": 11.556, "positions_angstrom": {"Hf": [[8.057, 9.505, 7.63], [4.691, 5.323, 9.735], [10.967, 0.57, 4.242], [4.845, 7.546, 6.936], [7.191, 2.422, 3.543], [0.069, 10.176, 9.233]], "O": [[4.603, 8.589, 1.672], [0.246, 8.948, 7.702], [8.052, 3.168, 1.76], [9.425, 10.435, 9.063], [8.44, 4.042, 4.428], [8.161, 10.925, 11.519], [10.529, 1.731, 5.91], [1.865, 4.393, 6.39], [6.482, 8.807, 6.572], [7.974, 2.539, 8.004], [0.039, 10.395, 5.361], [1.799, 4.241, 0.811], [8.165, 6.475, 3.045], [7.676, 11.394, 7.033], [7.035, 0.468, 9.567], [4.514, 11.206, 9.487], [1.367, 2.464, 10.384], [11.543, 4.906, 9.927], [5.769, 6.914, 3.604], [1.286, 6.384, 4.056], [4.087, 11.144, 4.074], [10.234, 8.318, 3.719], [10.661, 6.006, 7.393], [1.915, 8.969, 4.024], [6.894, 5.371, 10.439], [6.904, 9.304, 3.066], [9.456, 8.969, 6.373], [9.362, 1.852, 3.479], [7.163, 0.394, 2.733], [10.675, 11.378, 2.145], [5.521, 5.75, 5.887], [3.069, 3.89, 9.294], [6.126, 4.194, 3.752], [4.538, 4.081, 11.487], [1.394, 11.503, 3.405], [3.015, 7.085, 5.956], [3.909, 8.681, 8.333], [10.921, 11.371, 10.946], [5.296, 2.125, 2.708], [0.079, 0.262, 8.055], [5.776, 3.728, 8.89], [3.59, 6.133, 1.571], [2.656, 1.403, 8.092], [1.098, 7.307, 1.141], [4.426, 8.846, 5.253], [9.877, 7.562, 1.128], [3.911, 5.722, 7.798], [10.329, 2.119, 0.606], [2.735, 6.022, 10.494], [3.387, 4.843, 4.474], [6.817, 1.84, 5.461], [8.961, 4.67, 8.913], [4.99, 7.044, 10.969], [10.906, 4.959, 4.934], [0.162, 2.102, 2.738], [2.011, 10.322, 9.722], [6.726, 9.371, 9.311], [8.279, 5.983, 5.894], [9.206, 10.964, 4.293], [11.329, 8.552, 10.527], [4.898, 11.151, 6.72], [5.573, 0.993, 0.121], [1.397, 1.22, 5.575], [8.464, 7.603, 8.665], [3.181, 1.961, 1.17], [5.913, 6.825, 8.64]], "Te": [[6.083, 10.847, 10.696], [3.031, 7.416, 4.111], [7.498, 3.625, 9.705], [9.884, 3.185, 2.226], [6.29, 7.797, 2.057], [5.607, 10.339, 5.183], [3.59, 4.065, 1.531], [0.473, 1.83, 7.122], [11.456, 8.675, 0.828], [7.057, 7.485, 9.998], [6.589, 1.359, 7.275], [3.272, 10.444, 8.24], [10.192, 6.148, 9.16], [4.005, 4.503, 6.302], [10.024, 6.679, 2.908], [4.539, 0.752, 1.733], [3.307, 7.472, 0.262], [0.244, 0.933, 1.115], [9.414, 4.492, 6.074], [9.115, 0.369, 10.232], [8.461, 10.599, 2.63], [2.28, 10.774, 4.857], [11.204, 8.604, 5.897], [1.341, 4.541, 4.56], [3.118, 2.026, 9.779]], "Ti": [[1.588, 4.446, 10.541], [6.943, 5.565, 4.452]]}}, "run_times": ["melt and quench on the learned potential PET-MAD-S 1.6, 6 runs (99 to 102 atoms): 8,235 to 8,719 s each on 4 vCPUs (AMD EPYC).", "r²SCAN+rVV10 relaxation in VASP, 6 runs (99 to 102 atoms): 413 to 1,241 s each on 16 vCPUs (AMD EPYC, Intel Xeon).", "r²SCAN response to a field in VASP, 4 runs (99 to 102 atoms): 848 to 2,284 s each on 16 vCPUs (AMD EPYC, Intel Xeon).", "r²SCAN+rVV10 force constants in VASP, 4 runs (99 to 102 atoms): 560 to 767 s each on 16 vCPUs (AMD EPYC).", "r²SCAN+rVV10 elastic constants in VASP, 6 runs (99 to 102 atoms): 886 to 2,101 s each on 16 vCPUs (AMD EPYC, Intel Xeon).", "HSE06 levels in VASP, 4 runs (99 to 102 atoms): 251 to 282 s each on 16 vCPUs (AMD EPYC, Intel Xeon).", "r²SCAN optical spectrum in VASP, 4 runs (99 to 102 atoms): 732 to 1,083 s each on 16 vCPUs (AMD EPYC, Intel Xeon)."]}